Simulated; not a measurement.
{"formula": "Tl2SeCl6", "space_group": "Fm-3m", "property": "orbital make-up of the electronic states", "method": {"name": "r²SCAN+rVV10, with Löwdin's projections of the states", "program": "our DFT code", "known_error": "In our tests on 61 crystals, our DFT code and VASP agreed within 0.05 eV on a centre and 1 point on a share nine times in ten, but another choice of orbitals often changes a share by 10 to 60% of itself, and typically moves a centre by 0.1 eV, or by 0.3 for an early metal's d and 0.7 for a metal's p."}, "notes": ["Our DFT code projects the states on free atoms' orbitals, made orthogonal by Löwdin's method, and our own script averages over energy, so counts and shares are approximate.", "A shell's centre is the mean energy of the middle 80% of its filled states, over all its element's atoms, and its marks are the means around their 10% and 90% points. Its count includes its share of the bonds, so a formally empty shell has one too.", "Energies are from the valence-band top, and states are counted down to −17 eV. A shell may have gaps between its marks, so its centre is a mean and needn't be a level. Weight in a distant band can pull a mark far out, and the centre too.", "The shares of the highest filled and the lowest empty state are means over any states that are degenerate with them. Those within 0.3 eV can differ, since a flatter band nearby can outweigh that state.", "The rest of the states lies in shells that aren't named, such as most elements' outer s, or in no orbital, as between the atoms.", "These states are calculated without spin–orbit coupling, which would split Se 4p and Tl 6p.", "The remaining notes are on the crystal's structure and ground state.", "Without spin–orbit coupling, the gap in r²SCAN+rVV10 of a halide of Tl or Pb is typically about 10% too narrow."], "structure": {"cell": {"a": 9.779}, "sites": [["Tl", "8c", 0.25, 0.25, 0.25], ["Se", "4a", 0, 0, 0], ["Cl", "24e", 0.2462, 0, 0]], "relaxed_in": "r²SCAN+rVV10", "starting_structure": "a calculated one, made by putting other elements into a structure from the Materials Project or the Crystallography Open Database and relaxing it with the learned potential PET-OMat"}, "values": {"filled_shells": {"Tl 6s": {"electrons_per_atom": 2.0, "centre_eV": -2.82, "lower_mark_eV": -4.2, "upper_mark_eV": -0.7}, "Tl 6p": {"electrons_per_atom": 0.7, "centre_eV": null, "lower_mark_eV": null, "upper_mark_eV": -1.3}, "Se 4p": {"electrons_per_atom": 3.0, "centre_eV": null, "lower_mark_eV": null, "upper_mark_eV": -4.6}, "Cl 3p": {"electrons_per_atom": 5.3, "centre_eV": -1.78, "lower_mark_eV": -4.6, "upper_mark_eV": -0.6}}, "shares_within_0.3_eV_of_the_valence_band_top_percent": {"Cl 3p": 82, "Tl 6s": 6, "the rest": 12}, "shares_within_0.3_eV_of_the_conduction_band_bottom_percent": {"Se 4p": 49, "Cl 3p": 41, "Tl 6p": 1, "the rest": 9}, "shares_of_the_highest_filled_state_percent": {"Cl 3p": 82, "Tl 6s": 8, "the rest": 11}, "shares_of_the_lowest_empty_state_percent": {"Se 4p": 51, "Cl 3p": 39, "Tl 6p": 1, "the rest": 10}}, "ground_state": {"method": "r²SCAN+rVV10", "program": "our DFT code", "energy_above_hull_meV_per_atom": 0, "magnetic_order": "none"}, "notes_on_the_results": {"notes": ["Part of Tl 6p lies far down, among the s bands, which pull its lower mark down to −15.3 eV, and can pull its centre too, which comes out at −5.21 eV, so neither is given as a value.", "Part of Se 4p lies far down, among the s bands, which pull its lower mark down to −14.3 eV, and can pull its centre too, which comes out at −5.95 eV, so neither is given as a value.", "The remaining notes are on the crystal's structure and ground state.", "The crystal's relaxation began in space group I4/m with 9 atoms in the primitive cell, and ended within 0.03 Å of the higher symmetry of space group Fm-3m."]}, "run_times": {"this_property": ["Our DFT code, r²SCAN+rVV10 single point with density of states (9 atoms, 5×5×5 k-mesh, 12×12×12 k-mesh for the density of states): 12 s on 16 vCPUs (AMD EPYC)."]}}